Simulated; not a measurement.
{"formula": "La2RuC", "space_group": "Immm", "property": "Bader charges", "method": {"name": "r²SCAN+rVV10, with Bader's analysis of the density", "program": "our DFT code", "known_error": "In our tests on over 100 crystals, our DFT code's and VASP's mean charges of an element differed by 0.01 e in the median, and by about 0.3 e at most, in perchlorates, where our DFT code's match a calculation with all the electrons."}, "notes": ["A Bader charge is not an oxidation state: in a salt it's usually smaller, and in an alloy it also counts how the atoms share the space.", "Our own script averages the atoms' charges, and gives any maximum of the density on a bond between two like atoms of a non-metal or metalloid to those atoms.", "Electrons between the atoms, as in an electride, count as an atom's unless the density has a maximum there.", "The remaining notes are on the crystal's structure and ground state.", "r²SCAN+rVV10 can give a metal moments that are too large, or that the real one lacks, and can choose the wrong order."], "values": {"mean_charges_e": {"La": 1.09, "Ru": -0.69, "C": -1.48}, "mean_basin_volumes_Å3": {"La": 32.7, "Ru": 27.5, "C": 11.9}}, "structure": {"cell": {"a": 3.746, "b": 3.9, "c": 14.362}, "sites": [["La", "4i", 0, 0, 0.3764], ["Ru", "2a", 0, 0, 0], ["C", "2d", 0.5, 0, 0.5]], "relaxed_in": "r²SCAN+rVV10", "starting_structure": "a calculated one from the Alexandria database"}, "ground_state": {"method": "r²SCAN+rVV10", "program": "our DFT code", "energy_above_hull_meV_per_atom": 122, "magnetic_order": "antiferromagnetic"}, "run_times": {"this_property": ["Our DFT code, r²SCAN+rVV10 single point with Bader charges (8 atoms, 462 k-points, spin-polarised): 58 s on 16 vCPUs (Intel Xeon)."]}}